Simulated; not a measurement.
{"guest": "S", "face": "Ir(111)", "about": "S on the face and between the atoms under it. That bears on whether it gathers at the face of a growing film of Ir, or is buried in it. The face was cut from the crystal with a = 3.86 Å.", "coverage": "1 S atom in the cell, or 1.7 on each nm²", "method": "Plane-wave PAW DFT in VASP 6.6.1, with its usual datasets at 450 eV. rev-vdW-DF2 made the structures, from the proposals of the learned potential PET-MAD. RPBE, BEEF-vdW and r²SCAN+rVV10 are single points on those, with all lengths scaled to each one's own lattice. The face is an ideal one, in a small cell with no other defect, and energies are electronic unless they say otherwise. The slab is Ir54, 11.1 Å thick with its lowest 18 atoms held, in a cell of 0.58 nm² by 24.6 Å. Its k-mesh is 3×3 for structures and 4×4 shifted for energies, which are extrapolated from a Gaussian smearing of 0.2 eV, and have a dipole correction. The slab's runs have no spin, and each state was tested for a magnet from one start in rev-vdW-DF2. Against rev-vdW-DF2's, lengths are +0.7% in RPBE, +0.6% in BEEF-vdW, -0.4% in r²SCAN+rVV10. A depth is measured from the surface that a ball of radius 4 Å traces as it rolls over the film's nuclei. An atom is on the face where that is negative, shallow down to 2.15 Å, and deep from there to 4.3 Å.", "search": "PET-MAD relaxed 46 starts of the atom, on the face and under it, and found 9 minima that leave the other atoms on their sites. DFT relaxed the lowest few of each zone. A zone's state is the lowest that ended there. Any structure in which whole planes of the film had slid was set aside, even if lower, since these values are for the unfaulted film. PET-MAD then tried 96 bands between near minima, and 48 pushes of the atom. A top is the highest saddle that DFT converged on the lowest route that was found between two states, and was followed down on both sides. A route may begin at any site on the face whose depth is less than −0.8 Å, since moves along the face are taken to be easier. A lower state or route may exist, and a hop this near the face needn't have the bulk's barrier. Last, as a test, each buried state with a film atom over 0.6 Å off its clean site was shaken at random, by about 0.08 Å an atom, and relaxed again. One such shake can miss an unstable state.", "known_errors": ["Our check against measurements, mostly quoted ones, had only lone atoms in pure metals, with no halogen and only two on a lattice site. It added the interstitials' zero-point energies. For the deepest H's energy against the enthalpy of solution in the bulk, in 14 cases (H), rev-vdW-DF2 was off by a mean 0.11 eV (24% of their mean size), and by 21% in the changes between them, which met our mark. The first figure is 42% in RPBE, 52% in BEEF-vdW and 23% in r²SCAN+rVV10. For the face's state against the deepest, beside the enthalpy of segregation, in 15 cases (C, S, Si and H), rev-vdW-DF2 was off by a mean 0.29 eV (23% of their mean size), and by 56% in the changes between them, which missed our mark. The first figure is 25% in RPBE, 25% in BEEF-vdW and 30% in r²SCAN+rVV10. Those on a lattice site were off by 0.70 eV (50%) and 0.75 eV (79%), against measurements that we had marked beforehand as weak.", "For the barriers against measured ones, most of which are of diffusion in the bulk and were set beside the inner hop's, in 15 cases (C, H, N and O), rev-vdW-DF2 was off by a mean 0.24 eV (18% of their mean size), and by 34% in the changes between them, which missed our mark. The first figure is 17% in RPBE, 19% in BEEF-vdW and 19% in r²SCAN+rVV10.", "In random samples, the differences between a case's states and tops moved by a mean 0.01 eV (1% of their mean size) and at most 0.10 eV, in 174 cases, with two more k-points each way in rev-vdW-DF2. Lone atoms' formation energies then moved by a mean 0.01 eV (1% of their mean size) and at most 0.14 eV, in 171 cases. The Bader charges' grid wasn't tested.", "Our DFT code, a second code with its own datasets, differed on the energies between states and tops by a mean 0.02 eV (1% of their mean size) and at most 0.14 eV, in 122 cases, and in r²SCAN+rVV10 by a mean 0.02 eV (1% of their mean size) and at most 0.15 eV, in 122 cases. It didn't repeat the formation energies.", "On lattice sites, a larger slab moved those differences in rev-vdW-DF2 by a mean 0.11 eV (13% of their mean size) and at most 0.53 eV, in 18 cases, and the formation energies by a mean 0.09 eV (5% of their mean size) and at most 0.59 eV, in 20 cases.", "Between the atoms, a larger slab moved those differences in rev-vdW-DF2 by a mean 0.08 eV (4% of their mean size) and at most 0.37 eV, in 9 cases, and the formation energies by a mean 0.05 eV (4% of their mean size) and at most 0.20 eV, in 9 cases.", "With three times the starts, on the same potential, 1 of 119 states and 1 of 15 tops were new or over 0.05 eV lower."], "states": {"on the face": {"formation_energy_eV": {"from": "H2S less H2, in the gas", "rev-vdW-DF2": -2.37, "RPBE": -1.84, "BEEF-vdW": -2.12, "r²SCAN+rVV10": -2.43, "range": "0.59 eV, 27% of their mean size", "signs": "agree"}, "in_rev-vdW-DF2": {"depth_Å": -1.98, "height_over_the_clean_face's_outermost_atoms_Å": 1.71, "nearest_neighbours_Å": {"Ir": [2.31, 2.31, 2.31]}, "bader_charge_e": -0.16, "largest_move_of_a_film_atom_Å": 0.09, "strain_energy_of_the_film_without_its_guests_on_the_structures_mesh_eV": 0.19, "wavenumbers_cm-1": "238 243 365", "it_and_its_neighbours_Å": "S 0.00 0.00 1.71; Ir 0.00 -1.63 0.07; Ir -1.41 0.82 0.07; Ir 1.41 0.82 0.07"}}, "shallow": {"formation_energy_eV": {"from": "H2S less H2, in the gas", "rev-vdW-DF2": 1.91, "RPBE": 2.26, "BEEF-vdW": 1.92, "r²SCAN+rVV10": 1.92, "range": "0.35 eV, 17% of their mean size", "signs": "agree"}, "energy_over_that_on_the_face_eV": {"rev-vdW-DF2": 4.28, "RPBE": 4.1, "BEEF-vdW": 4.04, "r²SCAN+rVV10": 4.35, "range": "0.31 eV, 7% of their mean size", "signs": "agree"}, "in_rev-vdW-DF2": {"depth_Å": 0.16, "height_over_the_clean_face's_outermost_atoms_Å": 0.08, "nearest_neighbours_Å": {"Ir": [2.14, 2.14, 2.28, 2.29, 2.61]}, "bader_charge_e": -0.16, "largest_move_of_a_film_atom_Å": 1.17, "strain_energy_of_the_film_without_its_guests_on_the_structures_mesh_eV": 4.82, "wavenumbers_cm-1": "223 410 471", "it_and_its_neighbours_Å": "S 0.00 0.00 0.08; Ir -1.36 -1.35 1.04; Ir 0.50 1.85 1.03; Ir 0.38 -0.22 -2.16; Ir 1.98 -1.14 0.00; Ir -2.26 1.30 0.08"}}, "deep": {"formation_energy_eV": {"from": "H2S less H2, in the gas", "rev-vdW-DF2": 4.28, "RPBE": 4.61, "BEEF-vdW": 4.23, "r²SCAN+rVV10": 4.53, "range": "0.38 eV, 9% of their mean size", "signs": "agree"}, "energy_over_that_on_the_face_eV": {"rev-vdW-DF2": 6.66, "RPBE": 6.45, "BEEF-vdW": 6.34, "r²SCAN+rVV10": 6.96, "range": "0.62 eV, 9% of their mean size", "signs": "agree"}, "in_rev-vdW-DF2": {"depth_Å": 2.84, "height_over_the_clean_face's_outermost_atoms_Å": -2.67, "nearest_neighbours_Å": {"Ir": [2.18, 2.26, 2.26, 2.29, 2.29]}, "bader_charge_e": -0.15, "largest_move_of_a_film_atom_Å": 1.4, "strain_energy_of_the_film_without_its_guests_on_the_structures_mesh_eV": 4.32, "wavenumbers_cm-1": "313 321 466", "it_and_its_neighbours_Å": "S 0.00 0.00 -2.67; Ir -1.15 0.67 -0.94; Ir 0.76 1.19 -4.43; Ir -0.65 -1.26 -4.43; Ir 0.78 -2.07 -2.08; Ir 2.19 0.36 -2.08"}}}, "barriers": {"rates": "By transition-state theory for one atom, at kT/h over the highest in free energy of the top and the two states, with no tunnelling or count of equivalent paths. Only that atom vibrates, harmonically and as in rev-vdW-DF2, with modes under 50 cm⁻¹ raised to that. At a top it has the two modes across its own motion.", "°C": [200, 300, 400], "from the face to the shallow state": {"route": "PET-MAD had no route, so DFT searched from the straight line between the buried state and a near site on the face.", "inward": {"barrier_eV": {"rev-vdW-DF2": 4.32, "RPBE": 4.12, "BEEF-vdW": 4.07, "r²SCAN+rVV10": 4.39, "range": "0.32 eV, 8% of their mean size"}, "rev-vdW-DF2_zero_point_change_to_the_top_eV": -0.01, "rev-vdW-DF2_prefactor_at_300_°C_per_s": "4.9e+12", "log10_rate_constant_per_s": {"rev-vdW-DF2": [-33.2, -25.2, -19.5], "RPBE": [-31.1, -23.4, -18.1], "BEEF-vdW": [-30.5, -23.0, -17.6], "r²SCAN+rVV10": [-34.0, -25.8, -20.1], "range": [3.5, 2.8, 2.5]}}, "outward": {"barrier_eV": {"rev-vdW-DF2": 0.03, "RPBE": 0.03, "BEEF-vdW": 0.03, "r²SCAN+rVV10": 0.04, "range": "0.01 eV, of values near zero"}, "rev-vdW-DF2_zero_point_change_to_the_top_eV": -0.03, "rev-vdW-DF2_prefactor_at_300_°C_per_s": "7.7e+12", "log10_rate_constant_per_s": {"rev-vdW-DF2": [12.8, 12.8, 12.9], "RPBE": [12.9, 12.9, 12.9], "BEEF-vdW": [12.8, 12.9, 12.9], "r²SCAN+rVV10": [12.7, 12.8, 12.8], "range": [0.2, 0.1, 0.1]}}, "top_in_rev-vdW-DF2": {"depth_Å": 0.14, "height_over_the_clean_face's_outermost_atoms_Å": 0.09, "nearest_neighbours_Å": {"Ir": [2.13, 2.15, 2.27, 2.29]}, "bader_charge_e": -0.17, "largest_move_of_a_film_atom_Å": 1.31, "strain_energy_of_the_film_without_its_guests_on_the_structures_mesh_eV": 4.7, "wavenumbers_cm-1": "248 412", "it_and_its_neighbours_Å": "S 0.00 0.00 0.09; Ir 0.33 1.79 1.19; Ir -1.39 -1.48 0.80; Ir 1.90 -1.24 0.00; Ir 0.33 -0.27 -2.16"}, "minima_on_its_two_sides_in_rev-vdW-DF2": {"outer": {"is": "on the face", "depth_Å": -1.97, "eV_against_the_top_on_the_structures_mesh": -4.28}, "inner": {"is": "shallow", "depth_Å": 0.16, "eV_against_the_top_on_the_structures_mesh": -0.02}}}, "from the shallow state to the deep state": {"route": "PET-MAD's route has 7 saddles, of which DFT tried the highest 4. DFT tried the tops of 3 routes.", "methods_in_which_the_top_lies_under_a_state_so_that_the_barrier_is_only_the_rise": ["RPBE"], "inward": {"no_single_barrier_or_rate": "In rev-vdW-DF2 on the structures' mesh, the route passes a minimum 4.36 eV under this state, at a depth of -2.0 Å, from which it has to climb 7.01 eV. That minimum would hold the atom, and the top's height wouldn't give the time that this way takes.", "top_over_this_state_eV": {"rev-vdW-DF2": 2.68, "RPBE": 2.16, "BEEF-vdW": 2.37, "r²SCAN+rVV10": 2.69, "range": "0.53 eV, 21% of their mean size"}}, "outward": {"no_single_barrier_or_rate": "In rev-vdW-DF2 on the structures' mesh, the route passes a minimum 6.61 eV under this state, at a depth of -2.0 Å, from which it has to climb 4.36 eV. That minimum would hold the atom, and the top's height wouldn't give the time that this way takes.", "top_over_this_state_eV": {"rev-vdW-DF2": 0.3, "RPBE": -0.19, "BEEF-vdW": 0.06, "r²SCAN+rVV10": 0.08, "range": "0.49 eV, 311% of their mean size"}}, "top_in_rev-vdW-DF2": {"depth_Å": -0.28, "height_over_the_clean_face's_outermost_atoms_Å": 0.35, "nearest_neighbours_Å": {"Ir": [2.15, 2.22, 2.25, 2.61]}, "bader_charge_e": -0.21, "largest_move_of_a_film_atom_Å": 2.84, "strain_energy_of_the_film_without_its_guests_on_the_structures_mesh_eV": 6.99, "wavenumbers_cm-1": "291 487", "it_and_its_neighbours_Å": "S 0.00 0.00 0.35; Ir 1.58 0.83 1.55; Ir -0.85 -2.01 -0.03; Ir -2.12 0.62 -0.08; Ir 1.94 -1.73 0.05"}, "minima_on_its_two_sides_in_rev-vdW-DF2": {"outer": {"is": "with one of the film's atoms moved by over 1.5 Å", "depth_Å": -2.01, "eV_against_the_top_on_the_structures_mesh": -3.16}, "inner": {"is": "with one of the film's atoms moved by over 1.5 Å", "depth_Å": 1.23, "eV_against_the_top_on_the_structures_mesh": -0.86}}}}, "doubts": ["Some of these results are doubtful; see the notes after them."], "notes_on_the_results": {"doubts": ["The shallow state isn't the lowest that was found. A structure with one of the film's atoms moved by over 1.5 Å lies 0.29 eV lower, in rev-vdW-DF2 on the structures' mesh, and such structures weren't sought for themselves.", "The deep state has one of the film's atoms 1.4 Å off its site, so its energy includes that rearrangement."]}, "run_times": ["rev-vdW-DF2 single points on a crystal at several volumes in VASP (1 atoms): 359 s on 16 vCPUs (AMD EPYC).", "RPBE single points on a crystal at several volumes in VASP (1 atoms): 35 s on 16 vCPUs (AMD EPYC).", "BEEF-vdW single points on a crystal at several volumes in VASP (1 atoms): 226 s on 16 vCPUs (Intel Xeon).", "r²SCAN+rVV10 single points on a crystal at several volumes in VASP (1 atoms): 80 s on 16 vCPUs (AMD EPYC).", "a search with the learned potential PET-MAD, 5 runs (54 to 55 atoms): 25 to 5,213 s each on 16 vCPUs (AMD EPYC, Intel Xeon).", "rev-vdW-DF2 relaxation of a slab in VASP, with the learned potential PET-MAD choosing the steps, 11 runs (54 to 55 atoms): 612 to 5,144 s each on 16 vCPUs (AMD EPYC, Intel Xeon).", "rev-vdW-DF2 single point on a slab in VASP, with Bader's charges by critic2, 7 runs (54 to 55 atoms): 383 to 719 s each on 16 vCPUs (AMD EPYC, Intel Xeon).", "RPBE, BEEF-vdW and r²SCAN+rVV10 single points on a slab in VASP, 6 runs (54 to 55 atoms): 1,672 to 4,338 s each on 16 vCPUs (AMD EPYC, Intel Xeon).", "rev-vdW-DF2 test for spin in VASP (54 atoms): 1,408 s on 16 vCPUs (AMD EPYC).", "rev-vdW-DF2 test for spin, force constants of a guest, and single point without it in VASP, 5 runs (55 atoms): 2,291 to 3,667 s each on 16 vCPUs (AMD EPYC).", "rev-vdW-DF2 band between two minima in VASP, with the learned potential PET-MAD choosing the steps, 2 runs (55 atoms): 6,068 to 9,233 s each on 32 vCPUs (AMD EPYC).", "rev-vdW-DF2 search for a saddle in VASP, with the learned potential PET-MAD choosing the steps, 8 runs (55 atoms): 1,669 to 4,637 s each on 16 vCPUs (AMD EPYC, Intel Xeon).", "rev-vdW-DF2 relaxations from a saddle's two sides in VASP, with the learned potential PET-MAD choosing the steps (55 atoms): 6,187 s on 16 vCPUs (AMD EPYC).", "rev-vdW-DF2 relaxation of a molecule, and its single points in four functionals, in VASP, 2 runs (2 to 3 atoms): 132 to 206 s each on 16 vCPUs (AMD EPYC)."]}